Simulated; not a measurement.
{"formula": "Mg8Zn2Ga", "space_group": "C2/m", "property": "Bader charges", "method": {"name": "r²SCAN, with Bader's analysis of the density", "program": "our DFT code", "known_error": "In our tests on over 100 crystals, our DFT code's and VASP's mean charges of an element differed by 0.01 e in the median, and by about 0.3 e at most, in perchlorates, where our DFT code's match a calculation with all the electrons."}, "notes": ["Sites are numbered by element in the order of the structure's list, and are given only where an element's atoms differ by 0.05 e or more.", "A Bader charge is not an oxidation state: in a salt it's usually smaller, and in an alloy it also counts how the atoms share the space.", "Our own script averages the atoms' charges, and gives any maximum of the density on a bond between two like atoms of a non-metal or metalloid to those atoms.", "Electrons between the atoms, as in an electride, count as an atom's unless the density has a maximum there."], "structure": {"cell": {"a": 15.488, "b": 4.575, "c": 6.766, "beta": 113.35}, "sites": [["Mg", "4i", 0.1005, 0, 0.4512], ["Mg", "4i", 0.1704, 0, 0.9344], ["Mg", "4i", 0.3137, 0, 0.7316], ["Mg", "4i", 0.4757, 0, 0.2316], ["Zn", "4i", 0.3171, 0, 0.3267], ["Ga", "2a", 0, 0, 0]], "relaxed_in": "r²SCAN", "starting_structure": "a calculated one from the Alexandria database"}, "values": {"mean_charges_e": {"Mg": 1.33, "Zn": -3.61, "Ga": -3.41}, "charges_of_unlike_sites_e": {"Mg1": 1.27, "Mg2": 1.39, "Mg3": 1.33, "Mg4": 1.33}, "mean_basin_volumes_Å3": {"Mg": 9.0, "Zn": 49.0, "Ga": 50.0}}, "ground_state": {"method": "r²SCAN", "program": "our DFT code", "energy_above_hull_meV_per_atom": 33, "magnetic_order": "none"}, "run_times": {"this_property": ["Our DFT code, r²SCAN single point with Bader charges (11 atoms, 432 k-points): 12 s on 16 vCPUs (AMD EPYC)."]}}